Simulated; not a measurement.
{"formula": "KCo2Se3", "space_group": "P2_1/m", "property": "electric field gradients and quadrupole couplings", "method": {"name": "r²SCAN", "program": "dft", "known_error": "In our tests on 74 crystals, none a known magnet or with a U, 83 quadrupole couplings lay typically 10% from the measured ones, but small ones can be far off, and in four salts with nearly degenerate d orbitals Fe's Mössbauer splittings were mostly 1.6 to 3 times too large."}, "notes": ["The gradients are for atoms at rest. Vzz is the tensor's principal value of largest size. A coupling is the size of eQVzz/h, for the isotope's tabulated quadrupole moment Q (Stone, IAEA, INDC(NDS)-0833, 2021). A site's number counts its element's sites in the structure's order.", "The gradients are those of the magnetic state, whose order, uneven filling of the orbitals or slight distortion can give a site a gradient or an asymmetry that the structure's symmetry forbids. Where it makes a site's atoms differ, the largest is given. An NQR line leaves out the hyperfine field of that order, which would split it.", "The remaining notes are on the crystal's structure and ground state.", "A non-collinear magnetic order, of which none was calculated, may be lower.", "r²SCAN's large moments can open a gap in a chalcogenide or pnictide of Fe, Co or Ni that is really a metal, as FeSe is, though a real gap may also be over twice as wide.", "r²SCAN can choose the wrong magnetic order, or give one to a crystal that really has none."], "caution": "Some of these results are doubtful; see the notes after them.", "structure": {"cell": {"a": 8.346, "b": 3.676, "c": 9.773, "beta": 118.2}, "sites": [["K", "2e", 0.0255, 0.25, 0.2505], ["Co", "2e", 0.4817, 0.25, 0.1482], ["Co", "2e", 0.5131, 0.25, 0.592], ["Se", "2e", 0.3453, 0.25, 0.8743], ["Se", "2e", 0.6807, 0.25, 0.4367], ["Se", "2e", 0.7213, 0.25, 0.859]], "relaxed_in": "r²SCAN", "starting_structure": "a calculated one from the Open Quantum Materials Database"}, "values": {"sites": {"K": {"Vzz_1e21_V_per_m2": -1.51, "asymmetry": 0.75, "isotope": "39K", "quadrupole_coupling_size_MHz": 2.21, "highest_NQR_line_MHz": 1.2}, "Co1": {"Vzz_1e21_V_per_m2": -0.87, "asymmetry": 0.29, "Vzz_axis": "at 69° to its shortest bond (to Se)", "isotope": "59Co", "quadrupole_coupling_size_MHz": 8.81, "highest_NQR_line_MHz": 1.87}, "Co2": {"Vzz_1e21_V_per_m2": 5.03, "asymmetry": 0.32, "Vzz_axis": "at 40° to its shortest bond (to Se)", "isotope": "59Co", "quadrupole_coupling_size_MHz": 51.1, "highest_NQR_line_MHz": 10.8}, "Se1": {"Vzz_1e21_V_per_m2": -9.96, "asymmetry": 0.21}, "Se2": {"Vzz_1e21_V_per_m2": 8.24, "asymmetry": 0.97}, "Se3": {"Vzz_1e21_V_per_m2": -7.75, "asymmetry": 0.41}}}, "ground_state": {"method": "r²SCAN", "program": "dft", "energy_above_hull_meV_per_atom": 49, "magnetic_order": "antiferromagnetic"}, "notes_on_the_results": {"notes": ["By Löwdin's projections, Co1's d orbitals hold 7.80 electrons, and dxy + dx²−y² − (dxz + dyz)/2 − dz² is −0.05, with z along the axis of Vzz; Co2's d orbitals hold 7.62 electrons, and dxy + dx²−y² − (dxz + dyz)/2 − dz² is +0.19, with z along the axis of Vzz. These counts move charge from anions to cations, so they compare only between sites with like neighbours, and to about 0.03 electron. A positive imbalance makes Vzz more positive, but uneven p orbitals, which aren't counted, often outweigh it.", "Where the asymmetry is near 1, Vzz's sign and axis say little.", "The remaining notes are on the crystal's structure and ground state.", "In its magnetic order, a distortion strains the crystal by up to 1.6% and shifts atoms by up to 0.06 Å, which is averaged out in the structure that is given."]}, "run_times": {"this_property": ["r²SCAN single point with electric field gradients, with its SCF unconverged (24 atoms, 100 k-points, spin-polarised): 11 min on 16 vCPUs (Intel Xeon).", "r²SCAN single point with electric field gradients (24 atoms, 100 k-points, spin-polarised): 3.4 min on 16 vCPUs (Intel Xeon).", "r²SCAN single point, with its SCF unconverged (24 atoms, 100 k-points, spin-polarised): 9.3 min on 16 vCPUs (Intel Xeon).", "r²SCAN single point (24 atoms, 100 k-points, spin-polarised): 12 min on 32 vCPUs (Intel Xeon).", "Together these used 13 vCPU-hours."]}}